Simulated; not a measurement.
{"formula": "Li3BN2", "space_group": "P2_1/c", "property": "point defect", "of": {"defect": "interstitial H"}, "method": {"name": "r²SCAN supercell at one k-point, searched from several starting structures in PBEsol, corrected for its size, and set against HSE06's band edges", "program": "VASP 6.6.1, with our DFT code for the band edges and the permittivity, and pydefect 0.10.1 for the correction", "known_error": "Hydrogen's levels were 0.07 eV from measured ones on average in eight semiconductors, though in wide gaps it came out deep where a shallow state is also seen; formation energies were 0.5 eV off for Schottky and Frenkel pairs, nearly all in halides, and a like calculation of neutral oxygen vacancies was 0.8 eV off."}, "notes": ["Charges from +1 to −1 were calculated, in a supercell of 96 atoms whose images lie 9.7 Å apart. There, at one mean-value k-point, away from Γ, VASP relaxed twelve defect structures with PBEsol, and then, with r²SCAN, the best at each charge that the defect held. A relaxation stops, often at its first step in the second functional, once it is predicted to gain under 4 meV more in the first or 8 meV in the second, and that gain is counted. One that runs out of steps may have up to 50 meV left. The size correction (after Kumagai and Oba) uses a static permittivity of 7.7 to 11.2 by axis.", "Only its likeliest places were calculated, so a lower one may have been missed. Only the nearest neighbours are listed, so longer bonds may be left out. HSE06 often makes so wide a gap too narrow, by a few tenths of an eV or, in the widest, by over 2 eV, so levels may lie further from one edge or both than is given, and one just inside the true gap may be missed. The edges' error also passes into the formation energies of charged states, and of those with a shallow or localised carrier.", "The remaining notes are on the crystal's structure and ground state.", "The gap in r²SCAN is typically 20 to 30% too narrow, by our tests."], "structure": {"cell": {"a": 5.105, "b": 7.039, "c": 6.722, "beta": 112.85}, "sites": [["Li", "4e", 0.2428, 0.2078, 0.3136], ["Li", "4e", 0.2487, 0.5126, 0.1247], ["Li", "4e", 0.2503, 0.5167, 0.5012], ["B", "4e", 0.2851, 0.6803, 0.8239], ["N", "4e", 0.0652, 0.5618, 0.7813], ["N", "4e", 0.4938, 0.2032, 0.1338]], "relaxed_in": "r²SCAN", "starting_structure": "a calculated one from the Materials Project"}, "values": {"host_band_gap_eV": 4.7, "stable_charges": [1, -1], "transition_levels": [{"charges": "+1/-1", "above_valence_band_eV": 2.69, "below_conduction_band_eV": 2.02}], "formation_energy_with_fermi_level_at_valence_band_top_eV": {"+1": -0.7, "0": 2.81, "-1": 4.67}, "formation_energy_with_fermi_level_in_mid_gap_eV": 1.65, "growth_for_these_energies": {"favours_the_defect": "most", "chemical_potentials_from_elements_at_0_K_eV": {"H": -0.71}, "in_equilibrium_with": ["H₂ gas at 1000 K and 1 bar"]}}, "ground_state": {"method": "r²SCAN", "program": "our DFT code", "energy_above_hull_meV_per_atom": 0, "magnetic_order": "none"}, "notes_on_the_results": {"notes": ["Aligned by the mean electrostatic potential, HSE06's valence-band top lies 0.57 eV below r²SCAN's, and its conduction-band bottom 0.12 eV above r²SCAN's, whose gap is 4.01 eV with the supercell's settings. Unless it is said below, a deep level stays put while those edges move, so its depth changes by that edge's shift.", "The level (+1/−1) takes more than one electron at once (negative U), and there the charge 0 lies 0.82 eV higher.", "At a charge of +1, it has 1 N at 1.02 Å. At a charge of −1, it has 1 B at 1.33 Å and 2 Li at 1.81 Å.", "H₂ is taken as no richer than at 1000 K and 1 bar, and all else is at 0 K. With the Fermi level less than 0.70 eV above the valence-band top, or less than 0.03 eV below the conduction-band bottom, its energy is below zero, so it would form until it had pushed the Fermi level back."]}, "run_times": {"this_property": ["Our DFT code, r²SCAN single point (24 atoms, 48 k-points): 10 s on 4 vCPUs (Intel Xeon).", "Our DFT code, HSE06 single point with band energies (24 atoms, 24 k-points, bands at 3 k-points): 40 s on 16 vCPUs (AMD EPYC).", "Our DFT code, r²SCAN single point with band energies (24 atoms, 90 k-points, bands at 4 k-points): 18 s on 4 vCPUs (AMD EPYC).", "Our DFT code, r²SCAN DFPT Γ-point phonons, permittivity and Born charges with their ground state (24 atoms, 48 k-points, further k-points of its own for the field's response): 36 s on 16 vCPUs (AMD EPYC).", "pydefect, finite-size charge corrections, 12 runs: 2 to 3 s each on 4 vCPUs, summing to 25 s.", "Its runs, timed or not, include those on the perfect crystal, and any on an element, but not those behind its hull of competing phases."]}}